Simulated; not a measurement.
{"formula": "Sn4SeS5", "space_group": "C2/m", "property": "relaxed structure and formation energy", "method": {"name": "r²SCAN+rVV10", "program": "dft"}, "notes": ["A learned potential took the relaxation's first steps, and DFT finished it. No distortion of lower symmetry was looked for, except any that an order of spins or orbitals brings, so the crystal may be unstable against one.", "The values with spin–orbit coupling rest on a further run, with no atom moved. All the others leave it out.", "The hull is built from a list of measured and predicted phases of these elements, in the same method. Most of those were relaxed by a learned potential and then loosely by DFT, which in a few left the potential's cell as it was.", "The states at the Fermi level are averaged over about 0.1 eV.", "A label such as Sn1 counts that element's sites, in the structure's order.", "The formation energy is relative to grey Sn, trigonal Se and orthorhombic S₈.", "Our list of phases has no other structure of this formula, so none was compared."], "structure": {"cell": {"a": 16.766, "b": 3.754, "c": 8.344, "beta": 101.52}, "sites": [["Sn", "4i", 0.1722, 0, 0.0886], ["Sn", "4i", 0.4932, 0, 0.7251], ["Se", "2a", 0, 0, 0], ["S", "2c", 0, 0, 0.5], ["S", "4i", 0.3272, 0, 0.1384], ["S", "4i", 0.3336, 0, 0.701]], "relaxed_in": "r²SCAN+rVV10", "before_relaxation": {"source": "a calculated one from the Alexandria database", "space_group": "C2/m", "cell": {"a": 17.11, "b": 3.78, "c": 8.591, "beta": 97.89}, "sites": [["Sn", "4i", 0.1693, 0, 0.0822], ["Sn", "4i", 0.4989, 0, 0.7266], ["Se", "2a", 0, 0, 0], ["S", "2c", 0, 0, 0.5], ["S", "4i", 0.3217, 0, 0.135], ["S", "4i", 0.3429, 0, 0.7141]]}}, "values": {"formation_energy_eV_per_atom": -0.41, "energy_above_hull_meV_per_atom": 104, "cohesive_energy_eV_per_atom": 3.6, "band_gap_eV": 0.0, "states_at_fermi_level_per_eV_per_atom": 0.27, "unenhanced_sommerfeld_coefficient_mJ_per_K2_per_mol_of_atoms": 0.64, "density_g_per_cm3": 4.61, "volume_Å3_per_atom": 25.73, "magnetic_order": "none", "formation_energy_with_spin_orbit_eV_per_atom": -0.402, "band_gap_with_spin_orbit_eV": 0.0, "states_at_fermi_level_with_spin_orbit_per_eV_per_atom": 0.27, "dimensions_of_bonding": 3, "is_polar": false, "nearest_neighbours_Å": {"Sn–S": 2.55, "Sn–Se": 2.83}, "neighbours": {"Sn1": "5 S (1 at 2.55, 2 at 2.59 and 2 at 2.67 Å) and 1 Se at 2.83 Å [SnS₅Se octahedron]", "Sn2": "4 S (1 at 2.64, 2 at 2.67 and 1 at 3.00 Å) and 2 Se at 2.95 Å [SnS₄Se₂ octahedron, uneven bonds, angles 79 to 98°]", "Se": "6 Sn (2 at 2.83 and 4 at 2.95 Å)", "S1": "4 Sn at 2.67 Å", "S2": "4 Sn (1 at 2.55, 2 at 2.67 and 1 at 3.00 Å)", "S3": "3 Sn (2 at 2.59 and 1 at 2.64 Å)"}, "shortest_distances_of_other_pairs_Å": {"Sn–Sn": 3.75}, "lowest_mixture_of_other_formulas": [{"formula": "Sn2S3", "space_group": "Pnma", "share_of_atoms": 0.5, "formation_energy_eV_per_atom": -0.523, "structure_is_from": "the Materials Project"}, {"formula": "SnS2", "space_group": "P-3m1", "share_of_atoms": 0.3, "formation_energy_eV_per_atom": -0.521, "structure_is_from": "the Materials Project"}, {"formula": "SnSe", "space_group": "Pnma", "share_of_atoms": 0.2, "formation_energy_eV_per_atom": -0.478, "structure_is_from": "the Materials Project"}], "energy_above_that_mixture_meV_per_atom": 104}, "notes_on_the_results": {"notes": ["Through its 1 Se and 5 S, Sn1 shares edges with 8 Sn, and corners with 2 Sn (Sn–S/Se–Sn 167 to 180°). Through its 2 Se and 4 S, Sn2 shares edges with 8 Sn, and corners with 5 Sn (Sn–S/Se–Sn 167 to 180°).", "No moments survive from a start with parallel spins.", "Its electrons could fill whole bands, but these overlap the next by at least 0.71 eV."], "on_the_method": {"known_error": "On compounds with a large volume per atom in our tests, it missed measured formation enthalpies by 0.06 eV per atom and volumes by 1.7% on average. Its competing phases and elements may have used any of our builds. Put on one zero, their energies agreed within 0.13 meV per atom in nine of ten, but about one magnetic run in fifty ended in another state."}}, "run_times": {"relaxation_and_ground_state": ["The learned potential PET-MAD, first guess at the structure, which DFT may not use (10 atoms): 12 s on 4 vCPUs (AMD EPYC).", "r²SCAN+rVV10 single point (10 atoms, 36 k-points, spin-polarised): 17 s on 4 vCPUs (AMD EPYC).", "r²SCAN+rVV10 single point, 3 runs (10 atoms): from 6 s (150 k-points, light settings) to 12 s (400 k-points) on 16 vCPUs (AMD EPYC), summing to 28 s.", "r²SCAN+rVV10 relaxation, 2 runs (10 atoms): 11 s (160 k-points, 4 steps) and 17 s (150 k-points, 8 steps) on 16 vCPUs (AMD EPYC).", "r²SCAN+rVV10 single point with band energies (10 atoms, 192 k-points, bands at 239 k-points): 14 s on 16 vCPUs (AMD EPYC).", "r²SCAN+rVV10 single point with density of states (10 atoms, 80 k-points, 640-point k-mesh for the density of states): 9 s on 16 vCPUs (AMD EPYC).", "r²SCAN+rVV10+SOC single point with density of states (10 atoms, 80 k-points, 640-point k-mesh for the density of states): 32 s on 16 vCPUs (AMD EPYC).", "Together these used 32 vCPU-minutes."]}}